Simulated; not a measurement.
{"formula": "Mg3BN3", "space_group": "P6_3/mmc", "property": "effective masses", "method": {"name": "r²SCAN without spin–orbit coupling or phonons, as the bare bands' conductivity masses, averaged over each edge's carriers at 300 K", "program": "The DFT code and BoltzTraP2 26.3.1"}, "notes": ["A carrier's mass is the harmonic mean over directions.", "The distance to the next band is the least at one k-point, among the states within 0.1 eV of the edge.", "Values are capped at 50 mₑ. A heavier mass is only rough, and the interpolation's noise can make it far too light.", "The remaining notes are on the crystal's structure and ground state.", "The gap in r²SCAN is typically 20 to 30% too narrow, by our tests."], "caution": "Some of these results are doubtful; see the notes after them.", "structure": {"cell": {"a": 3.535, "c": 16.005}, "sites": [["Mg", "2b", 0, 0, 0.25], ["Mg", "4f", "1/3", "2/3", 0.1227], ["B", "2a", 0, 0, 0], ["N", "2c", "1/3", "2/3", 0.25], ["N", "4e", 0, 0, 0.0837]], "relaxed_in": "r²SCAN", "starting_structure": "a measured one from the Crystallography Open Database"}, "values": {"electron_mass_mₑ": 0.36, "electron_masses_by_direction_mₑ": {"in the ab plane": 0.31, "along c": 0.5}, "electron_density_of_states_mass_mₑ": 0.36, "effective_density_of_conduction_states_at_300_K_per_cm3": 5.4e+18, "conduction_bottom_at": "Γ", "distance_to_the_next_conduction_band_eV": 0.33, "hole_mass_mₑ": 3.2, "hole_masses_by_direction_mₑ": {"in the ab plane": 2.2, "along c": "over 50"}, "hole_density_of_states_mass_mₑ": 6.7, "effective_density_of_valence_states_at_300_K_per_cm3": 4.4e+20, "valence_top_at": "Γ", "distance_to_the_next_valence_band_eV": 0.0}, "ground_state": {"method": "r²SCAN", "program": "dft", "energy_above_hull_meV_per_atom": 16, "magnetic_order": "none"}, "notes_on_the_results": {"notes": ["Holes, whose edge lies at Γ: 2.20 mₑ in the ab plane and 61 along c, with a harmonic mean of 3.24. Their density-of-states mass, with all bands and valleys, is 6.71 mₑ. Two bands meet at the edge.", "The remaining notes are on the crystal's structure and ground state.", "Only estimates put some other structures of this formula higher, so one may still be lower. They rest partly on a stored DFT result in the DFT code's r²SCAN+rVV10, shifted by a fit to the scale of the DFT code's r²SCAN, and partly on a structure that a learned potential relaxed, and DFT didn't."], "on_the_method": {"known_error": "We have no test on bands as narrow as its holes', whose masses depend strongly on the functional, and whose real carriers often hop as small polarons, while in our tests the electrons' masses of 12 semiconductors were 8% off HSE06's."}}, "run_times": {"this_property": ["r²SCAN single point with band energies, 3 runs (14 atoms, 98 k-points): from 6 s (bands at 10 k-points) to 13 s (bands at 34 k-points) on 4 vCPUs (AMD EPYC), summing to 27 s.", "r²SCAN single point with band energies, 3 runs (14 atoms, 98 k-points): from 5 s (bands at 93 k-points) to 8 s (bands at 320 k-points) on 16 vCPUs, summing to 19 s.", "BoltzTraP2, band interpolation and Boltzmann transport (14 atoms, 6 bands, 151 irreducible k-points): 18 s on 4 vCPUs (AMD EPYC).", "Together these used 8.1 vCPU-minutes."]}}